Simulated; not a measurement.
{"molecule": "ZnEt(vinyl)", "what": "The cross section and rate for the ionisation of ethyl(vinyl)zinc by electrons, with its polarisability, in the gas", "formula": "C4H8Zn", "ligands": {"Et": "ethyl", "vinyl": "vinyl"}, "about": "Each species is calculated as one molecule in vacuum, in its lowest form found. Molecules are chosen to fill series, and some have never been made.", "series": ["The ions of Zn(vinyl)X, in the gas", "The ions of ZnEtX, in the gas", "The ions of ZnEt₂₋ₙ(vinyl)ₙ, in the gas"], "method": {"structure": "The lowest form found of the neutral, a singlet, from starts that the learned potential OrbMol-v2 proposed. It was relaxed in ωB97X-D3(BJ), in PySCF.", "cross_section": "The binary-encounter-Bethe (BEB) model of Kim and Rudd (Phys. Rev. A 50, 3954), a formula with no fitted constant, on the binding and kinetic energies of Hartree–Fock orbitals from PySCF 2.15.1. Those are in def2-TZVP. The level with the largest share (99%) of the orbital that ωB97X-D3(BJ)'s ion lacks is moved to ωB97M-V's vertical ionisation energy, as is any that lies above that, and the others keep Hartree–Fock's energies, which are often too deep. The rates depend strongly on those levels, so they're rougher than the peak. It's the total over all the ions that a collision gives, but leaves out excitation followed by autoionisation. Orbitals of like energies are listed together. Atoms beyond Ne have that basis uncontracted, and SBKJC core potentials, after Huo and Kim (Chem. Phys. Lett. 319, 576). Ionisation from those cores is left out.", "on_G₀W₀'s_levels": "The same sum, on ωB97X-D3(BJ)'s orbitals in that basis, with their binding energies from PySCF's G₀W₀ (density-fitted, by analytic continuation), and with no level moved. Each estimates a band of the photoelectron spectrum, without spin–orbit coupling, though beyond about 20 eV a real band often breaks up into satellites. Levels that DFT puts deeper than 40 eV only keep DFT's energies, and are marked so. A level's make-up is Löwdin's, in the free atoms' orbitals.", "dipole_and_polarisability": "ωB97M-V without its VV10 term, in PySCF, with all electrons in x2c-TZVPPall and diffuse functions. The polarisability is the electronic part alone, from the dipole in small static fields."}, "checks_against_measurements": ["On 13 measured peak cross sections of main-group molecules (etchants, CO2 and halides of Si, Ga, Ge and Sn), BEB on Hartree–Fock's levels is off by a mean of 1.54 Å² (20.6%), and it misses the limits that were set beforehand (20% in values, 50% in their differences, and 85% of those with the right sign). Its mean signed error is -9.8%, and its largest is 3.71 Å². Its differences between related molecules are 38% off, and 10 of the 11 that are clearly not zero have the right sign. On those 13, BEB on G₀W₀'s levels is off by 22.7%, and misses the limits too. On 7 more (alcohols, oxides of nitrogen and C2H2), which are too few to judge, the two are off by 12.5% and 20.6%, or 16.1% and 19.5% with a rough value for SiMe4.", "The rates, and the cross sections away from the peak, aren't checked.", "On 240 measured photoelectron bands up to 20 eV, of 50 small closed-shell molecules with no metal (matched in order), G₀W₀ is off by a mean of 0.24 eV (1.6%) and at most 1.0 eV, which passes the limit of 3% that was set beforehand. On 58 measured first bands of closed shells, many with heavy atoms, G₀W₀ is off by a mean of 0.15 eV (1.3%) and at most 0.5 eV, which passes the limit of 3% that was set beforehand. Radicals' aren't checked.", "On 16 measured polarisabilities (of hydrides, halides, three metallocenes and OsO4), ωB97M-V is off by a mean of 0.31 Å³ (3.6%), which passes the limit of 6% that was set beforehand, as do its trends. It had no case like this one, so this counts as unchecked."], "vertical_ionisation_energy_eV": {"ωB97M-V": 9.11, "PBE0-D3(BJ)": 8.82, "r²SCAN-D4": 8.67, "B2GP-PLYP-D3(BJ)": 9.02, "CCSD(T)": 9.13}, "Hartree–Fock_orbitals_[binding_eV,kinetic_eV,electrons]": [[9.7, 32.6, 2, "moved to the ionisation energy"], [9.8, 26.8, 2], [11.4, 34.1, 2], [12.9, 28.8, 2], [13.4, 33.4, 2], [14.7, 35.3, 2], [15.2, 28.1, 2], [15.8, 26.7, 2], [16.4, 30.9, 2], [19.9, 119.2, 2], [21.0, 183.4, 2], [21.3, 288.0, 8], [22.4, 86.7, 2], [27.0, 35.5, 2], [27.4, 41.8, 2], [105.8, 151.2, 6], [158.1, 79.2, 2], [305.0, 436.0, 8]], "BEB_cross_section_Å²": {"10 eV": 0.176, "12 eV": 0.877, "15 eV": 2.3, "20 eV": 5.18, "30 eV": 9.29, "50 eV": 12.7, "70 eV": 13.4, "100 eV": 13.1, "200 eV": 10.6, "500 eV": 6.52, "1000 eV": 4.07}, "its_peak": {"eV": 74, "Å²": 13.4}, "BEB_rate_coefficient_for_Maxwellian_electrons_m³_per_s": {"kT = 2 eV": {"value": 4.4e-16, "with_the_methods'_highest_and_lowest_ionisation_energies": [4.4e-16, 5.1e-16]}, "kT = 3 eV": {"value": 3.2e-15, "with_the_methods'_highest_and_lowest_ionisation_energies": [3.2e-15, 3.5e-15]}, "kT = 5 eV": {"value": 1.9e-14, "with_the_methods'_highest_and_lowest_ionisation_energies": [1.9e-14, 2e-14]}, "kT = 10 eV": {"value": 9.6e-14, "with_the_methods'_highest_and_lowest_ionisation_energies": [9.6e-14, 9.9e-14]}}, "on_G₀W₀'s_levels": {"G₀W₀_levels_[binding_eV,kinetic_eV,electrons,make-up]": [[9.3, 33.9, 2, "76% C 2p"], [9.9, 31.3, 2, "97% C 2p"], [11.0, 38.7, 2, "49% C 2p, 26% Zn 4s"], [12.3, 32.0, 2, "51% C 2p, 47% H 1s"], [12.7, 37.4, 2, "76% C 2p"], [13.6, 43.0, 2, "62% C 2p, 27% H 1s"], [14.3, 38.4, 2, "62% C 2p, 27% H 1s"], [14.8, 45.1, 2, "59% C 2p, 30% H 1s"], [15.1, 49.6, 2, "62% C 2p, 25% H 1s"], [16.6, 262.5, 6, "86% Zn 3d"], [16.7, 302.8, 4, "100% Zn 3d"], [18.6, 49.7, 2, "32% C 2s, 29% H 1s"], [19.9, 43.2, 2, "38% C 2s, 35% H 1s"], [23.6, 36.1, 2, "62% C 2s, 29% H 1s"], [23.7, 41.4, 2, "66% C 2s"], [90.2, 150.6, 6, "100% Zn 3p", "DFT's"], [137.5, 78.8, 2, "99% Zn 3s", "DFT's"], [279.2, 435.5, 8, "99% C 1s", "DFT's"]], "BEB_cross_section_Å²": {"10 eV": 0.119, "12 eV": 0.804, "15 eV": 2.38, "20 eV": 5.48, "30 eV": 9.96, "50 eV": 13.6, "70 eV": 14.5, "100 eV": 14.2, "200 eV": 11.7, "500 eV": 7.21, "1000 eV": 4.51}, "its_peak": {"eV": 76, "Å²": 14.5}, "BEB_rate_coefficient_for_Maxwellian_electrons_m³_per_s": {"kT = 2 eV": 4.3e-16, "kT = 3 eV": 3.3e-15, "kT = 5 eV": 2e-14, "kT = 10 eV": 1e-13}, "agreement": "Its first level, at 9.27 eV, is 2% above ωB97M-V's vertical ionisation energy. Its peak is 8% above that on Hartree–Fock's levels, and its rate at kT = 3 eV is 1% above theirs."}, "in_ωB97M-V": {"dipole_moment_D": 0.27, "mean_polarisability_Å³": 11.5}, "atoms_in_ωB97X-D3(BJ)_Å": "Zn 0.000 0.000 0.000; C 1.839 1.557 -1.700; C 1.163 1.533 -0.320; H 2.486 2.443 -1.831; H 2.474 0.670 -1.863; H 1.101 1.576 -2.520; H 0.570 2.454 -0.176; H 1.932 1.557 0.474; C -0.663 -2.671 0.886; C -1.123 -1.542 0.324; H 0.383 -2.793 1.199; H -1.305 -3.545 1.069; H -2.190 -1.542 0.054", "run_times": ["ωB97X-D3(BJ) relaxations of a neutral species, with its vibrations, and its single points in four functionals and with spin–orbit coupling, and its ions at that structure, its Hartree–Fock orbitals and its dipole in small fields, in PySCF (13 atoms): 469 s on 4 vCPUs (AMD EPYC).", "ωB97X-D3(BJ) single points of a neutral and its cation, with the neutral's Hartree–Fock orbitals and G0W0 levels, in PySCF (13 atoms): 51 s on 4 vCPUs (AMD EPYC)."]}